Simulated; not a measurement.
{"formula": "Sc6Ag2Al", "space_group": "Immm", "property": "electric field gradients and quadrupole couplings", "method": {"name": "r²SCAN", "program": "dft", "known_error": "In our tests on 74 crystals, none a known magnet or with a U, 83 quadrupole couplings lay typically 10% from the measured ones, but small ones can be far off, and in four salts with nearly degenerate d orbitals Fe's Mössbauer splittings were mostly 1.6 to 3 times too large."}, "notes": ["The gradients are for atoms at rest. Vzz is the tensor's principal value of largest size. A coupling is the size of eQVzz/h, for the isotope's tabulated quadrupole moment Q (Stone, IAEA, INDC(NDS)-0833, 2021). A site's number counts its element's sites in the structure's order.", "The gradients are those of the magnetic state, whose order, uneven filling of the orbitals or slight distortion can give a site a gradient or an asymmetry that the structure's symmetry forbids. Where it makes a site's atoms differ, the largest is given. An NQR line leaves out the hyperfine field of that order, which would split it."], "caution": "Some of these results are doubtful; see the notes after them.", "structure": {"cell": {"a": 8.988, "b": 9.391, "c": 9.424}, "sites": [["Sc", "8l", 0, 0.1751, 0.2288], ["Sc", "8m", 0.3202, 0, 0.2711], ["Sc", "8n", 0.3006, 0.2479, 0], ["Ag", "4e", 0.1501, 0, 0], ["Ag", "4g", 0, 0.3593, 0], ["Al", "2b", 0, 0.5, 0.5], ["Al", "2c", 0.5, 0.5, 0]], "relaxed_in": "r²SCAN", "starting_structure": "a calculated one from the Alexandria database"}, "values": {"sites": {"Sc1": {"Vzz_1e21_V_per_m2": -1.25, "asymmetry": 0.22, "isotope": "45Sc", "quadrupole_coupling_size_MHz": 6.63, "highest_NQR_line_MHz": 1.41}, "Sc2": {"Vzz_1e21_V_per_m2": -2.67, "asymmetry": 0.41, "isotope": "45Sc", "quadrupole_coupling_size_MHz": 14.2, "highest_NQR_line_MHz": 2.99}, "Sc3": {"Vzz_1e21_V_per_m2": -1.84, "asymmetry": 0.86, "isotope": "45Sc", "quadrupole_coupling_size_MHz": 9.77, "highest_NQR_line_MHz": 1.93}, "Ag1": {"Vzz_1e21_V_per_m2": 18.4, "asymmetry": 0.69}, "Ag2": {"Vzz_1e21_V_per_m2": 4.6, "asymmetry": 0.88}, "Al1": {"Vzz_1e21_V_per_m2": 0.83, "asymmetry": 0.66, "Vzz_axis": "along a (towards a neighbouring Ag)", "isotope": "27Al", "quadrupole_coupling_size_MHz": 2.95, "highest_NQR_line_MHz": 0.825}, "Al2": {"Vzz_1e21_V_per_m2": -1.8, "asymmetry": 0.83, "Vzz_axis": "along b", "isotope": "27Al", "quadrupole_coupling_size_MHz": 6.39, "highest_NQR_line_MHz": 1.74}}}, "ground_state": {"method": "r²SCAN", "program": "dft", "energy_above_hull_meV_per_atom": 73, "magnetic_order": "ferromagnetic", "kind_of_order_is_decided_in_this_method": false}, "notes_on_the_results": {"notes": ["By Löwdin's projections, Al1's p orbital along the axis of Vzz holds 0.94 electrons, and the two across it 0.99 each on average; Al2's p orbital along the axis of Vzz holds 1.05 electrons, and the two across it 1.01 each on average. These counts move charge from anions to cations, so they compare only between sites with like neighbours, and to about 0.03 electron. In our tests an imbalance of under 0.2 electron followed the gradient poorly.", "At Sc1, Sc2, Sc3, Ag1 and Ag2, a coarser mesh of k-points may change the gradient by up to a quarter, or by 0.04 × 10²¹ V/m² where it is small.", "Where the asymmetry is near 1, Vzz's sign and axis say little.", "The remaining notes are on the crystal's structure and ground state.", "The magnetic order is undecided, since the lowest states are too close to rank with confidence. DFT often gives a metal weak moments that the real one lacks, so this one's may not be real."]}, "run_times": {"this_property": ["r²SCAN single point with electric field gradients, 2 runs (18 atoms, spin-polarised): 37 s (6×6×6 k-mesh) and 1.8 min (500 k-points) on 16 vCPUs.", "r²SCAN single point (18 atoms, 6×6×6 k-mesh, spin-polarised): 70 s on 16 vCPUs (Intel Xeon).", "Together these used 57 vCPU-minutes."]}}